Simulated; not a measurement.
{"formula": "Ac(CN2)F", "space_group": "P2_1/m", "property": "spin–orbit splittings at the band edges", "method": {"name": "r²SCAN with spin–orbit coupling", "program": "dft", "known_error": "In our tests on 11 semiconductors with no atom heavier than tellurium, r²SCAN's split-off energies were typically 5% under the measured ones (in Carrier and Wei, arXiv:cond-mat/0403409), while its gaps are usually too narrow, and its spin splittings have had only one test against measurement (Sakano et al., arXiv:1205.3005)."}, "notes": ["The bands, and so the gap, were made self-consistent with spin–orbit coupling, with no atom moved.", "The crystal has an inversion, which with time reversal keeps every level twofold, so no band's spins are split.", "Coordinates of k are in the reciprocal axes of the conventional cell.", "The remaining notes are on the crystal's structure and ground state.", "The gap in r²SCAN is typically 20 to 30% too narrow, by our tests."], "structure": {"cell": {"a": 5.453, "b": 4.159, "c": 6.683, "beta": 104.74}, "sites": [["Ac", "2e", 0.1883, 0.25, 0.2978], ["C", "2e", 0.3336, 0.25, 0.8151], ["N", "2e", 0.1514, 0.25, 0.8919], ["N", "2e", 0.5066, 0.25, 0.7283], ["F", "2e", 0.8346, 0.25, 0.4735]], "relaxed_in": "r²SCAN", "starting_structure": "a calculated one from the Alexandria database"}, "values": {"r²SCAN_gap_without_the_coupling_eV": 3.95, "r²SCAN_gap_with_the_coupling_eV": 3.92, "valence_top_at": "zone-boundary point k = (0.5, 0, −0.5)", "conduction_bottom_at": "zone-boundary point k = (0.5, 0, 0)", "valence_spin_splitting_meV": 0, "valence_spin_splitting_coefficient_α_eV_Å": 0, "conduction_spin_splitting_meV": 0, "conduction_spin_splitting_coefficient_α_eV_Å": 0}, "ground_state": {"method": "r²SCAN", "program": "dft", "energy_above_hull_meV_per_atom": 7, "magnetic_order": "none"}, "notes_on_the_results": {"notes": ["Without the coupling, neither edge is a threefold level that lies clear of the other bands, so no split-off energy is given.", "The remaining notes are on the crystal's structure and ground state.", "The crystal lies 7 meV per atom above another structure of this formula, one built by analogy with a form of LaCN₂F, in space group Cmcm."]}, "run_times": {"this_property": ["r²SCAN+SOC single point with band energies (10 atoms, 60 k-points, with a search for the band edges over many further k-points): 2.0 min on 16 vCPUs (Intel Xeon)."]}}